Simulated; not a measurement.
{"formula": "Na2ZnSiO4", "space_group": "Pna2_1", "property": "second-order optical susceptibility", "method": {"name": "r²SCAN perturbation theory to third order, for the electrons at low frequency with the ions held", "program": "The DFT code, with our own scripts for the figures over directions", "known_error": "In our tests on 17 crystals with gaps over 1.5 eV in r²SCAN, a main entry was typically 15% from the one measured with infrared light and at worst 3 times it, in NaNO₂, and small entries were far rougher."}, "notes": ["The response has local fields but no excitons, and keeps r²SCAN's own gap, which is about 3.9 eV on its k-mesh, though a mesh can miss the band edges.", "d is half of χ⁽²⁾, in Voigt's notation with x, y and z along a, b and c. Symmetry, and Kleinman's at low frequency, gives the entries that aren't listed, and all change sign in the inverted crystal.", "A powder's d is Kurtz and Perry's root mean square over orientations, which ignores phase matching. The largest d is a size, without its sign.", "Miller's ratio is the powder's d over the cube of the mean linear susceptibility.", "r²SCAN can make the gap of an oxide of Zn far too narrow and the electrons' response too large, as in our tests it made ZnO's d₃₃ three times what Zu et al. (arXiv:2304.14532) measured.", "The remaining notes are on the crystal's structure and ground state.", "The gap in r²SCAN is typically 20 to 30% too narrow, by our tests."], "structure": {"cell": {"a": 10.816, "b": 5.229, "c": 7.087}, "sites": [["Na", "4a", 0.0921, 0.2525, 0], ["Na", "4a", 0.1571, 0.7883, 0.2468], ["Zn", "4a", 0.1564, 0.7982, 0.7493], ["Si", "4a", 0.094, 0.3034, 0.498], ["O", "4a", 0.0533, 0.7623, 0.9727], ["O", "4a", 0.1094, 0.6132, 0.5248], ["O", "4a", 0.1455, 0.1649, 0.689], ["O", "4a", 0.1694, 0.2196, 0.3067]], "relaxed_in": "r²SCAN", "starting_structure": "a calculated one from the Materials Project"}, "values": {"powder_d_pm_per_V": 0.25, "largest_d_with_pump_and_harmonic_polarised_alike_pm_per_V": 0.37, "light_polarised_for_that_d": "at θ = 54° from z and φ = 0° from x", "d_pm_per_V": {"d31": 0.31, "d32": -0.29, "d33": 0.05}, "refractive_indices_for_light_polarised": {"along a": 1.629, "along b": 1.622, "along c": 1.612}, "miller_ratio_pm_per_V": 0.059}, "ground_state": {"method": "r²SCAN", "program": "dft", "energy_above_hull_meV_per_atom": 0, "magnetic_order": "none"}, "run_times": {"this_property": ["r²SCAN DFPT Raman tensors and χ⁽²⁾ with their ground state (32 atoms, 18 k-points, 60-point k-mesh for the density and further k-points of its own for the field's response): 5.1 min on 16 vCPUs (Intel Xeon)."]}}